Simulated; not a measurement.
{"film": "NiAl", "face": "NiAl(100)", "precursor": "Ni(iPr-dad)2", "co_reactants": ["AlH3(N(CH3)3)"], "abbreviations": {"iPr-dad": "1,4-diisopropyl-1,4-diazabutadiene, C8H16N2"}, "about": "A calculated cycle of thermal atomic layer deposition (ALD), in growth on one face of the film itself, so it says nothing of nucleation on another material. Its values are calculated, and use a measurement only where they say so. The precursor and the process may never have been tried, and volatility wasn't calculated. * marks an adsorbed species, (g) a gas and (s) a solid. Formulas show which atoms are joined, and no multiple bonds.", "caveat": "In rev-vdW-DF2's tests of this slab with Cl, CO and an adatom, a finer k-mesh than the energies' moved an energy of adsorption by up to 0.02 eV (1.4%), a wider cell (where the site was the same) by 0.007 eV (0.4%), and more held layers by 0.03 eV (1.9%), where the percentages are of those energies' mean size.", "series": ["Thermal ALD on NiAl(100) with AlH3(N(CH3)3), in which the metal's precursor changes", "Thermal ALD on NiAl(100) from Ni(iPr-dad)2, in which the co-reactant changes", "Thermal ALD from Ni(iPr-dad)2 and AlH3(N(CH3)3), in which the film or its face changes"], "conditions": "Ni(iPr-dad)2 at 10 Pa for 2 s, then AlH3(N(CH3)3) at 100 Pa for 10 s, each followed by 5 s in vacuum.", "method": {"slab": "The slab was cut from the crystal at rev-vdW-DF2's lattice (a = 2.881 Å), and is 8.6 Å thick, with its lowest 57% of atoms held and Al outermost. In rev-vdW-DF2 its surface energy is 26% above that of the lowest face that was tried, (110), at chemical potentials midway between those of the film's equilibria with its two neighbouring solids.", "dft": "Plane-wave PAW DFT in our DFT code. Each adsorbed fragment and each step was calculated alone on a slab about 11 to 14 Å wide. Learned potentials proposed poses and paths, and rev-vdW-DF2 gave the structures and the adsorbates' harmonic vibrations. r²SCAN+rVV10, optB88-vdW and RPBE are single points on those. optB88-vdW is close kin to rev-vdW-DF2, so their agreement shows little. RPBE has no dispersion, and can leave a molecule unbound on those structures, which acts as a false barrier to its landing, so its kinetics means little for bulky precursors.", "network": "The steps were listed by rule: the loss of each ligand, the scissions of small fragments, chosen transfers of H and of ligands, and the ways to volatile products. A step outside that list may be faster. A metal complex or silane that any of our cycles doses is taken only in the pose in which it lands, even where a step makes it on the face. Some have a form that is lower by 0.2 to about 2 eV, so such a step can be far too slow. A larger ligand breaks down only by the one or two routes that a rough search with the learned potential PET-MAD found easiest, and takes H in one order. That choice matters: for one Ru precursor, adding other cycles' carbon fragments cut the growth 7 to 600 times, and the precursor's own deposition thousands of times. The co-reactant by itself runs on all this cycle's steps, which depend on the precursor's ligands, so its own deposit, and whether growth counts as self-limited, can differ greatly between cycles on one face.", "rates": "Harmonic transition-state theory, on the adsorbates' own modes less a saddle's lowest, with those under 50 cm⁻¹ raised to that, and ideal gases with their full entropy. There's no tunnelling, and equivalent paths count once. Diffusion and a molecule's landing in its adsorbed state are assumed to have no barrier. An atom joins or leaves a solid, with no barrier, as a bare adatom. On a flat face a lone one usually lies well above the solid, so the last ligand may leave more easily at a real step or island. A metal atom can also do so with one of the face's O, as at a kink, and in a further run with one halogen. Either can give etching, which may or may not be real. Where DFT's layers of a compound film's own elements, or of Al or Zn, gather into islands, atoms also pass straight between those and the solids, which can speed etching as well as growth, though a step's values are a lone adatom's. Other atoms first have to leave theirs.", "simulation": "Our own mean-field rate equations, with 15 sites a nm² and nothing fitted to measurements, ran from the clean face for up to 100 cycles. Residues can go on building up for thousands, so even a growth that isn't marked as still changing may later fall, or stop. By-products never return, one with a metal, Si or B but no C or H leaves no faster than its vapour pressure in that functional allows (where it isn't also a reactant, and the calculated solids and 100 Pa of O2 can make it up; RPBE's is often many powers of ten above the others', and can give false etching), and the face keeps its structure. In a cycle, residues stay on top and block the face, and a solid that their chemical potentials favour is only noted. The precursor was also run by itself, on the steps that all its cycles on this face share, and once more with its metal's carbides, nitrides, oxides and phosphides free to grow and one atomic layer of the film within reach. Any carbon of its own can also become graphite, with no barrier, in a third such run, and in no other. In those three its own O, and its N except on a nitride, are crowded as its other fragments are. No other solid has a surface of its own, so the model can miss the growth of an oxide that ends a real window. The cycles ended sooner only where they repeated exactly, or were very slow to integrate. Any others are marked as still changing if their deposit varied by over 5% plus 0.005 atoms a nm² in the last 30, unless they swing. A swing's mean can depend on the time steps. The metal and each calculated compound of the film's two elements can grow, with no barrier to nucleation or to mixing, though a bare metal atom reaches a compound only through its pure solid, and one atomic layer of the earlier film can react in each cycle, or in the whole of a reactant's run by itself. Many windows rest on that depth. Bare foreign adatoms that are under 1e-20 a site name no solid, unless the face also holds islands of them, or bare carbon chains.", "crowding": "A fragment's binding weakens as in DFT's layers of it, or of one with the same two or more atoms other than H, and steeply beyond the densest, which a small cell can make too sharp for a large ligand. Any other, and NH3, is raised by the layer's spreading pressure times its van der Waals footprint, and if it's volatile by at most its binding. Any attraction in DFT's layers is left out, unless single atoms gather into islands. A gas with a calculated vapour pressure counts as volatile above 1e-4 Pa, a sharp switch that can itself start or stop the growth. Only this cycle's own layers lend their curves, so another cycle on this face may crowd the same fragment differently. A molecule that may lie on top of the layer takes almost no room, so one that evaporates slowly can pile up past a layer. A metal complex's saddle is raised as its reactants are, and any other by the mean of its two sides. There are no hydrogen bonds between unlike species, so NH3 and H2O are hindered too much. In 5678 of our rev-vdW-DF2 calculations of a fragment or a saddle in a layer of another, made after this rule was chosen, the mean rise was 0.52 eV, and 0.80 eV by this rule, whose mean error was 0.50 eV (77% of the rises' mean size). 40% of those layers were of O, CO, Cl or F, and 75% on pure metals. A full layer can jam, since a step's products need their whole size in it, which can give a false lack of growth. Growth can be very sensitive to those sizes: making one residue 7% smaller cut one cycle's a hundredfold, and giving fragments that differ only in H their own sizes, in place of one, moved some onsets by over 200 K, in several functionals alike. The model also assumes that H crowds only H, that bare metal atoms crowd only each other, that a co-reactant's own O, N, halogen, Si, B, Al or Zn species crowd only each other (but for O beside a halide or oxide precursor), and that all the rest crowd each other. In DFT's layers those groups do crowd each other. The assumption stands in for a real layer's defects and for reactions on top of it, so the groups' amounts can add up to more than a real face holds. One further run has a single group. Where a layer was calculated in two cells, and its lone fragment binds more strongly in the wider one than in the narrower, that gain is left out, as is any smaller repulsion. Once off its Al, the alane's amine is crowded with the precursor's residues, on its own layer's curve, but is raised by at most its binding."}, "checks_against_measurements": ["This model missed our pass mark against published processes (70% of each outcome right, and temperatures within 50 K, better than guessing their median and 75% in order). So did an earlier version, whose cases guided its changes. It ran at its own doses, on flat faces, and is fitted to no case, but wasn't built blind to any. Growth counted, self-limited or not, at any temperature that the paper tried, unless one foreign solid stayed favoured. The figures are rev-vdW-DF2's. Its new cases are too few for a pass. Of 6 processes that grew the metal, it grew it in 3, but all of those are just old cases with one more dose. In 6 that grew an oxide or a nitride, it grew no metal, but nothing else either. For 7 precursors, its temperatures of decomposition were a mean 219 K from the published ones (42% of the absolute temperature; +162 K with its sign), or 120 K (23%; +40 K) if their carbon can become graphite, against 85 K for guessing their median. Many of the published ones are only upper bounds, and one is disputed. On the old cases, which are no test of the changes, it grew the metal in 19 of the 24 that did (RPBE in 4, and rev-vdW-DF2 in 2 if every adsorbate crowds every other), and wrongly in 3 of the 11 that didn't. It was off by 78 K (16%; +58 K) in 18 lowest reported temperatures of growth, against 47 K for guessing, and by 267 K (50%; +255 K) in 8 of decomposition, or 126 K (24%; +37 K) with graphite, against 86 K. Temperatures outside 50 to 650 °C count as those ends, and without graphite 9 of the 15 precursors didn't decompose below 650 °C. Most of the processes that grew the metal burn the ligands of Ru, Rh or Ir, and none confirms the model's growth from a chloride, or of a silicide or an aluminide.", "The model also missed our pass mark on published processes for Co, Cu, Ni, Pt, W and four nitrides, with no silicide or aluminide among them. They were listed beforehand, but the model was then changed after runs on closely related cycles, and a few weren't calculated. In rev-vdW-DF2 it grew the metal in 13 of 15 that did (7 if every adsorbate crowds every other, and 4 in RPBE), though two of those were only a Cu precursor's own decomposition. The count stayed at 13 until more of nitrogen's steps were added, which made it 14, but that came after these results had been seen, so the gain is no test. It grew the metal in just 2 of 12 more that had been set aside as poorer tests. It grew a conducting nitride in 2 of 10 that did, and only from 450 °C. Of 28 that gave an oxide, another nitride or nothing, it wrongly grew the conductor in 11 (4 with that crowding), and nothing in 14. With O₂ or O₃ as the only co-reactant, all 12 processes of Co, Cu, Ni and W really gave oxides, but it gave the metal in 7. It was off by a mean 122 K (23% of the absolute temperature; +89 K with its sign) in 11 lowest reported temperatures of growth, most of all on the nitrides, against 79 K for guessing their median. In 11 temperatures of decomposition, many only bounds and none on Cu or Ni, it was off by 264 K (51%; +264 K), or 135 K (26%; +84 K) with graphite, against 66 K. Those figures count as 650 °C the 2 that didn't grow below that, and the 7 that didn't decompose (1 with graphite).", "Against the tabulated enthalpies of 26 whole reactions of 12 precursors (halides, carbonyls and RuO₄), for each molecule of precursor, the mean absolute error was 1.57 eV (47% of the mean size) in rev-vdW-DF2, 1.59 (47%) in r²SCAN+rVV10, 1.94 (57%) in optB88-vdW and 1.76 (52%) in RPBE. Every one was too far uphill in every method, so the methods' spread doesn't show this error. VASP repeated three of them in all but RPBE, and was a further 0.05 to 0.36 eV uphill (2% to 13% of the error). In rev-vdW-DF2, 93 differences between them of over 0.3 eV (5.1 on average) were 15% off, and 95% had the right sign. So rev-vdW-DF2 missed our pass mark (0.5 eV and 15%). For 3 that burn two precursors' ligands, the mean absolute error was 5.53 eV (8.9% of the mean size) in rev-vdW-DF2, 4.46 (7.1%) in r²SCAN+rVV10, 5.67 (9.1%) in optB88-vdW and 4.88 (7.8%) in RPBE. So rev-vdW-DF2 missed our pass mark (the same).", "Against 15 barriers of small molecules on Ru, Rh, Ir and NiAl, derived from measurements (three are those of functionals that match molecular beams, one of them RPBE), the mean absolute error was 0.41 eV (46% of the mean size) in rev-vdW-DF2, 0.50 (55%) in r²SCAN+rVV10, 0.35 (39%) in optB88-vdW and 0.16 (18%) in RPBE. On average rev-vdW-DF2 put the 7 from the gas 0.56 eV (77%) too low, the 5 splittings on the surface 0.29 eV (31%) too low and the 3 recombinations 0.28 eV (22%) too high. In rev-vdW-DF2, 29 differences between them of over 0.2 eV (0.87 on average) were 58% off, and 86% had the right sign. So rev-vdW-DF2 missed our pass mark (0.2 eV and 25%, with differences under 50% off and 85% right in sign). RPBE met it. Trends between faces are barely tested. No measured case had a halogen, a precursor or a large ligand, or was on Mo or a silicide.", "Against 9 binding energies of H, O and small molecules on Ru, Rh and Ir, derived from measurements, the mean absolute error was 0.33 eV (29% of the mean size) in rev-vdW-DF2, 0.49 (43%) in r²SCAN+rVV10, 0.33 (29%) in optB88-vdW and 0.29 (25%) in RPBE. In rev-vdW-DF2, all of them were too strong. RPBE's error is mostly that of NH₃ and two alkanes, which it binds too weakly or not at all. In rev-vdW-DF2, 7 differences between them of over 0.2 eV (0.61 on average) were 25% off, and 100% had the right sign. So rev-vdW-DF2 missed our pass mark (0.2 eV and 25%, with differences under 50% off and 85% right in sign). Trends between faces are barely tested. No measured case had a halogen, a precursor or a large ligand, or was on Mo or a compound."], "this_network": {"fragments": 90, "steps": {"with a saddle": 118, "with an estimated top": 4}, "layers": 15}, "how_steps_are_given": "Each functional's list is the reaction energy and the barrier (electronic, in eV), and log10 of the rate constant per second at 200, 300 and 400 °C. All are for the bare face, and count from reactants that lie apart, so crowding changes them. A rate is the constant times each reactant's coverage, and a landing's is for one site at its dose's pressure. The bonds and the prefactor are rev-vdW-DF2's, and the prefactor goes with the electronic barrier at 300 °C. The lists of fastest steps rank only scissions, chosen transfers and desorption, and not additions or most other reverse steps, which may be faster.", "cycle": {"simulation": "rev-vdW-DF2's at 400 °C", "outcome": "the cycles deposit an excess of the co-reactant's metal, with solid AlN favoured; the co-reactant by itself, from the clean face, goes on depositing its own metal", "route": "A closed route for one unit of film, which doesn't run at any useful rate. It's pieced together from the commonest steps in any of that simulation's cycles, with a preference for taking up a co-reactant and for ordinary by-products.", "net": {"reaction": "Ni(iPr-dad)2(g) + AlH3(N(CH3)3)(g) → NiAl(s) + 2 iPr-dad(g) + N(CH3)3(g) + 3/2 H2(g)", "electronic energy, and free energy at 200, 300 and 400 °C with each gas at 1 bar, in eV": {"rev-vdW-DF2": [-0.46, -2.51, -2.9, -3.3], "r²SCAN+rVV10": [-0.38, -2.43, -2.82, -3.22], "optB88-vdW": [-0.13, -2.17, -2.57, -2.96], "RPBE": [-1.78, -3.83, -4.22, -4.62]}, "agreement": "The functionals agree on the sign at 300 °C, where they differ by up to 1.65 eV, or 53% of its mean size.", "by_other_methods": {"about": "Enthalpy at 298 K, partly from measurement. The gases and the solid's free atoms are in each method, in Gaussians, with rev-vdW-DF2's vibrations. The atoms condense by their elements' measured enthalpies of sublimation (CRC Handbook, 2000), and a compound forms from its elements in rev-vdW-DF2. It has no spin–orbit coupling, whose lowering of a heavy atom would put deposition further downhill. No rate or simulation uses it. Against the tabulated enthalpies of 12 reductions of gaseous halides and oxides by H₂, the mean absolute error was 0.46 eV (20% of the mean size) in ωB97M-V, 0.55 (23%) in ωB97M(2) and 0.35 (15%) in CCSD(T). So ωB97M-V missed our pass mark (0.5 eV and 15%). On the 26 reactions by which the slabs' methods were checked, the mean absolute error was 0.72 eV (21% of the mean size) in ωB97M-V, 0.85 (25%) in ωB97M(2) and 0.32 (9.4%) in CCSD(T). On the 3 that burn ligands, the mean absolute error was 1.68 eV (2.7% of the mean size) in ωB97M-V, 1.68 (2.7%) in ωB97M(2) and 0.32 (2.1%) in CCSD(T) (on the 1 that gave a value). No scored case had Rh or Ir. The double hybrid ωB97M(2) can break down on Ni and Co complexes: it gives 4.0 eV for Ni(CO)4 → Ni + 4 CO, over twice CCSD(T)'s 1.9. No scored case had Co.", "enthalpy_at_25_°C_eV": {"ωB97M-V": -1.01, "ωB97M(2)": -0.59}}}, "doses": [{"dose": "Ni(iPr-dad)2", "sum": "Ni(iPr-dad)2(g) + Al* → NiAl(s) + 2 iPr-dad(g)", "steps": [{"step": "Ni(iPr-dad)2(g) → Ni(iPr-dad)2*", "rev-vdW-DF2": [-2.64, 0.0, 3.6, 3.6, 3.6], "r²SCAN+rVV10": [-3.55, 0.0, 3.6, 3.6, 3.6], "optB88-vdW": [-2.91, 0.0, 3.6, 3.6, 3.6], "RPBE": [0.0, 0.0, -3.8, -3.8, -3.7]}, {"step": "Ni(iPr-dad)2* → Ni(iPr-dad)* + iPr-dad*", "note": "Its top isn't a converged saddle, but is held where a learned potential's was. In DFT further bonds parted beyond its top.", "rev-vdW-DF2": [-4.69, 0.09, 11.7, 11.9, 12.0], "r²SCAN+rVV10": [-4.19, 0.21, 10.5, 10.8, 11.1], "optB88-vdW": [-4.62, 0.11, 11.5, 11.7, 11.9], "RPBE": [-4.47, 0.17, 10.9, 11.2, 11.4], "log10_prefactor": 12.7}, {"step": "Ni(iPr-dad)* → Ni* + iPr-dad*", "rev-vdW-DF2": [-0.37, 5.1, 6.3, 7.3], "r²SCAN+rVV10": [-0.23, 0.88, 3.8, 5.3, 6.4], "optB88-vdW": [-0.47, 0.71, 5.7, 6.9, 7.7], "RPBE": [-0.38, 0.84, 4.3, 5.7, 6.7], "bonds_at_the_saddle": "Ni–C 2.92 Å", "log10_prefactor": 13.1}, {"step": "iPr-dad* → iPr-dad(g)", "times": "2", "rev-vdW-DF2": [4.16, 4.16, -24.2, -16.5, -11.1], "r²SCAN+rVV10": [4.47, 4.47, -27.5, -19.2, -13.4], "optB88-vdW": [4.34, 4.34, -26.1, -18.0, -12.4], "RPBE": [2.08, 2.08, -2.1, 1.8, 4.4], "log10_prefactor": 20.1}, {"step": "Ni* → Ni(s)", "reaction_energy_eV": {"rev-vdW-DF2": 0.21, "r²SCAN+rVV10": -0.05, "optB88-vdW": 0.28, "RPBE": 0.38}}, {"step": "Ni(s) + Al* → NiAl(s)", "reaction_energy_eV": {"rev-vdW-DF2": -0.79, "r²SCAN+rVV10": -0.84, "optB88-vdW": -0.71, "RPBE": -0.78}}]}, {"dose": "AlH3(N(CH3)3)", "sum": "AlH3(N(CH3)3)(g) → Al* + N(CH3)3(g) + 3/2 H2(g)", "steps": [{"step": "AlH3(N(CH3)3)(g) → AlH3(N(CH3)3)*", "rev-vdW-DF2": [-2.79, 0.0, 4.9, 4.9, 4.9], "r²SCAN+rVV10": [-3.17, 0.0, 4.9, 4.9, 4.9], "optB88-vdW": [-2.75, 0.0, 4.9, 4.9, 4.9], "RPBE": [-1.94, 0.0, 4.9, 4.9, 4.9]}, {"step": "AlH3(N(CH3)3)* → AlH2(N(CH3)3)* + H*", "rev-vdW-DF2": [0.07, 0.52, 8.4, 9.3, 9.9], "r²SCAN+rVV10": [0.14, 0.6, 7.5, 8.5, 9.3], "optB88-vdW": [0.06, 0.53, 8.3, 9.2, 9.8], "RPBE": [0.02, 0.51, 8.5, 9.4, 10.0], "bonds_at_the_saddle": "Al–H 2.87 Å", "log10_prefactor": 13.8}, {"step": "AlH2(N(CH3)3)* → AlH(N(CH3)3)* + H*", "rev-vdW-DF2": [-0.18, 0.32, 10.2, 10.8, 11.1], "r²SCAN+rVV10": [-0.18, 0.4, 9.4, 10.1, 10.6], "optB88-vdW": [-0.2, 0.32, 10.2, 10.8, 11.2], "RPBE": [-0.25, 0.28, 10.6, 11.1, 11.4], "bonds_at_the_saddle": "Al–H 2.92 Å", "log10_prefactor": 13.6}, {"step": "AlH(N(CH3)3)* → Al(N(CH3)3)* + H*", "rev-vdW-DF2": [-0.36, 0.3, 10.3, 10.9, 11.2], "r²SCAN+rVV10": [-0.34, 0.39, 9.3, 10.0, 10.5], "optB88-vdW": [-0.4, 0.29, 10.4, 10.9, 11.3], "RPBE": [-0.45, 0.29, 10.4, 10.9, 11.3], "bonds_at_the_saddle": "Al–H 2.83 Å", "log10_prefactor": 13.5}, {"step": "Al(N(CH3)3)* → Al* + N(CH3)3*", "rev-vdW-DF2": [0.01, 0.87, 4.8, 6.4, 7.4], "r²SCAN+rVV10": [0.06, 1.04, 3.1, 4.9, 6.2], "optB88-vdW": [0.0, 0.84, 5.1, 6.6, 7.7], "RPBE": [0.32, 0.8, 5.6, 7.0, 8.0], "bonds_at_the_saddle": "Al–N 3.44 Å", "log10_prefactor": 14.0}, {"step": "N(CH3)3* → N(CH3)3(g)", "rev-vdW-DF2": [1.19, 1.19, 5.3, 7.2, 8.6], "r²SCAN+rVV10": [1.28, 1.28, 4.3, 6.4, 7.9], "optB88-vdW": [1.25, 1.25, 4.6, 6.7, 8.2], "RPBE": [0.35, 0.35, 13.0, 13.1, 13.1], "log10_prefactor": 17.7}, {"step": "2 H* → H2*", "times": "3/2", "rev-vdW-DF2": [1.0, 1.2, 0.7, 2.9, 4.5], "r²SCAN+rVV10": [1.13, 1.35, -0.9, 1.6, 3.4], "optB88-vdW": [1.07, 1.28, -0.2, 2.2, 3.9], "RPBE": [0.84, 1.16, 1.1, 3.3, 4.8], "bonds_at_the_saddle": "H–H 0.83 Å", "log10_prefactor": 13.5}, {"step": "H2* → H2(g)", "times": "3/2", "rev-vdW-DF2": [0.04, 0.04, 11.3, 11.2, 11.1], "r²SCAN+rVV10": [0.03, 0.03, 11.4, 11.3, 11.2], "optB88-vdW": [0.05, 0.05, 11.2, 11.1, 11.0], "RPBE": [0.0, 0.0, 11.7, 11.5, 11.4], "log10_prefactor": 11.5}]}]}, "competing_reactions": {"fastest_steps_of_each_reactant_and_ligand": {"Ni(iPr-dad)2*": [{"step": "Ni(iPr-dad)2* → Ni(iPr-dad)* + iPr-dad*", "values": "as above"}, {"step": "Ni(iPr-dad)2* → Ni(CH3CH(CH2)NCHCHNCH(CH3)CH3)(iPr-dad)* + H*", "rev-vdW-DF2": [-4.15, 1.15, 2.2, 4.1, 5.4], "r²SCAN+rVV10": [-3.77, 1.23, 1.4, 3.4, 4.8], "optB88-vdW": [-4.16, 1.21, 1.6, 3.5, 4.9], "RPBE": [-3.34, 1.19, 1.9, 3.8, 5.1], "bonds_at_the_saddle": "C–H 1.55 Å", "log10_prefactor": 14.2}, {"step": "Ni(iPr-dad)2* → Ni(iPr-dad)2(g)", "rev-vdW-DF2": [2.64, 2.64, -7.8, -2.8, 0.6], "r²SCAN+rVV10": [3.55, 3.55, -17.4, -10.8, -6.2], "optB88-vdW": [2.91, 2.91, -10.6, -5.2, -1.4], "RPBE": [0.0, 0.0, 13.0, 13.1, 13.1], "log10_prefactor": 20.4}], "AlH3(N(CH3)3)*": [{"step": "AlH3(N(CH3)3)* → AlH2(N(CH3)3)* + H*", "values": "as above"}, {"step": "AlH3(N(CH3)3)* → AlH3* + N(CH3)3*", "rev-vdW-DF2": [0.12, 1.04, 3.9, 5.7, 7.0], "r²SCAN+rVV10": [0.23, 1.27, 1.5, 3.7, 5.3], "optB88-vdW": [0.12, 1.02, 4.1, 5.9, 7.1], "RPBE": [0.3, 0.79, 6.5, 7.9, 8.8], "bonds_at_the_saddle": "Al–N 3.63 Å", "log10_prefactor": 14.9}, {"step": "AlH3(N(CH3)3)* → AlH3(N(CH3)3)(g)", "rev-vdW-DF2": [2.79, 2.79, -11.0, -6.0, -2.5], "r²SCAN+rVV10": [3.17, 3.17, -15.0, -9.3, -5.3], "optB88-vdW": [2.75, 2.75, -10.6, -5.7, -2.2], "RPBE": [1.94, 1.94, -1.9, 1.5, 3.9], "log10_prefactor": 18.6}], "iPr-dad*": [{"step": "iPr-dad* → CH3CH(CH3)NCHCH* + CH3CH(CH3)N*", "rev-vdW-DF2": [-0.74, 0.64, 7.0, 8.1, 8.9], "r²SCAN+rVV10": [-0.75, 0.64, 7.0, 8.1, 8.9], "optB88-vdW": [-0.82, 0.59, 7.5, 8.6, 9.3], "RPBE": [-1.13, 0.62, 7.2, 8.3, 9.1], "log10_prefactor": 13.8}, {"step": "iPr-dad* → 2 CH3CH(CH3)NCH*", "rev-vdW-DF2": [-0.91, 0.81, 4.9, 6.4, 7.4], "r²SCAN+rVV10": [-0.91, 0.87, 4.2, 5.8, 7.0], "optB88-vdW": [-0.98, 0.78, 5.2, 6.6, 7.6], "RPBE": [-1.03, 0.72, 5.9, 7.2, 8.1], "log10_prefactor": 13.5}, {"step": "iPr-dad* → CH3CH(CH2)NCHCHNCH(CH3)CH3* + H*", "rev-vdW-DF2": [-0.58, 1.31, -0.2, 2.1, 3.7], "r²SCAN+rVV10": [-0.69, 1.3, -0.1, 2.1, 3.7], "optB88-vdW": [-0.6, 1.41, -1.2, 1.2, 3.0], "RPBE": [-0.53, 1.35, -0.6, 1.7, 3.4], "log10_prefactor": 13.6}, {"step": "iPr-dad* → iPr-dad(g)", "values": "as above"}], "N(CH3)3*": [{"step": "N(CH3)3* → N(CH3)3(g)", "values": "as above"}, {"step": "N(CH3)3* → CH3N(CH2)CH3* + H*", "rev-vdW-DF2": [-0.71, 1.11, 2.6, 4.4, 5.6], "r²SCAN+rVV10": [-0.79, 1.12, 2.5, 4.3, 5.5], "optB88-vdW": [1.17, 2.0, 3.8, 5.1], "RPBE": [-0.56, 1.29, 0.7, 2.8, 4.2], "bonds_at_the_saddle": "C–H 1.49 Å", "log10_prefactor": 14.1}]}, "the_precursor_alone": {"about": "One dose and purge of the precursor on the clean face at 400 °C, in rev-vdW-DF2's simulation.", "gases_given_off_less_taken_up_per_nm2": {"H2(g)": 5.4, "Ni(iPr-dad)2(g)": -0.8, "CH3CCH(g)": 0.08, "CH3CH(CH3)NCH2(g)": 0.062, "C2H2(g)": 0.014, "CH3CH2CH3(g)": 0.0057}, "left_on_each_nm2": {"CH2C(CH2)N*": 1.6, "CHCHN*": 1.5, "CH2CCH*": 1.5, "Ni*": 1.1, "Al*": 0.27, "C*": 0.054}, "one_of_its_routes": "Ni(iPr-dad)2(g) → Ni* + 2 CH2C(CH2)N* + 2 CH2CCH* + 2 CHCHN* + 7 H2(g)", "steps": [{"step": "Ni(iPr-dad)2(g) → Ni(iPr-dad)2*", "values": "as above"}, {"step": "Ni(iPr-dad)2* → Ni(iPr-dad)* + iPr-dad*", "values": "as above"}, {"step": "Ni(iPr-dad)* → Ni* + iPr-dad*", "values": "as above"}, {"step": "iPr-dad* → CH3CH(CH3)NCHCH* + CH3CH(CH3)N*", "times": "2", "values": "as above"}, {"step": "CH3CH(CH3)NCHCH* → CH3C(CH3)NCHCH* + H*", "times": "2", "rev-vdW-DF2": [0.27, 0.87, 4.9, 6.2, 7.1], "r²SCAN+rVV10": [0.31, 0.97, 3.8, 5.3, 6.3], "optB88-vdW": [0.24, 0.88, 4.8, 6.1, 7.0], "RPBE": [0.33, 1.11, 2.4, 4.1, 5.3], "bonds_at_the_saddle": "C–H 1.54 Å", "log10_prefactor": 13.8}, {"step": "CH3C(CH3)NCHCH* → CH3CCH3* + CHCHN*", "times": "2", "rev-vdW-DF2": [-0.75, 0.82, 5.3, 6.6, 7.6], "r²SCAN+rVV10": [-0.83, 0.84, 5.1, 6.5, 7.5], "optB88-vdW": [-0.85, 0.75, 6.1, 7.3, 8.2], "RPBE": [-0.65, 1.02, 3.1, 4.9, 6.1], "bonds_at_the_saddle": "N–C 2.25 Å", "log10_prefactor": 13.9}, {"step": "CH3CH(CH3)N* → CH3C(CH3)N* + H*", "times": "2", "rev-vdW-DF2": [-0.41, 0.17, 12.0, 12.1, 12.2], "r²SCAN+rVV10": [-0.47, 0.13, 12.5, 12.5, 12.5], "optB88-vdW": [-0.42, 0.2, 11.7, 11.9, 12.0], "RPBE": [-0.45, 0.31, 10.5, 10.9, 11.2], "bonds_at_the_saddle": "C–H 1.54 Å", "log10_prefactor": 13.6}, {"step": "CH3C(CH3)N* → CH3C(CH2)N* + H*", "times": "2", "rev-vdW-DF2": [-0.44, 0.91, 3.7, 5.1, 6.1], "r²SCAN+rVV10": [-0.51, 1.0, 2.8, 4.3, 5.4], "optB88-vdW": [-0.49, 0.89, 3.9, 5.2, 6.2], "RPBE": [-0.14, 1.12, 1.5, 3.2, 4.5], "bonds_at_the_saddle": "C–H 1.70 Å", "log10_prefactor": 13.1}, {"step": "CH3C(CH2)N* → CH2C(CH2)N* + H*", "times": "2", "rev-vdW-DF2": [-0.96, 0.88, 4.8, 6.1, 7.1], "r²SCAN+rVV10": [-1.03, 1.01, 3.4, 5.0, 6.1], "optB88-vdW": [-1.01, 0.84, 5.1, 6.4, 7.4], "RPBE": [-0.79, 0.97, 3.8, 5.3, 6.4], "bonds_at_the_saddle": "C–H 1.81 Å", "log10_prefactor": 13.9}, {"step": "CH3CCH3* → CH3CCH2* + H*", "times": "2", "rev-vdW-DF2": [-0.29, 0.96, 4.4, 5.9, 7.0], "r²SCAN+rVV10": [-0.38, 0.97, 4.2, 5.8, 6.9], "optB88-vdW": [-0.32, 0.96, 4.4, 5.9, 7.0], "RPBE": [-0.19, 1.07, 3.2, 5.0, 6.2], "bonds_at_the_saddle": "C–H 1.77 Å", "log10_prefactor": 14.4}, {"step": "CH3CCH2* → CH3CCH* + H*", "times": "2", "rev-vdW-DF2": [-0.35, 0.51, 8.5, 9.3, 9.8], "r²SCAN+rVV10": [-0.25, 0.56, 8.0, 8.9, 9.5], "optB88-vdW": [-0.43, 0.48, 8.8, 9.5, 10.0], "RPBE": [-0.31, 0.57, 7.9, 8.8, 9.4], "bonds_at_the_saddle": "C–H 1.76 Å", "log10_prefactor": 13.8}, {"step": "CH3CCH* → CH2CCH* + H*", "times": "2", "rev-vdW-DF2": [-0.24, 1.13, 2.1, 4.0, 5.3], "r²SCAN+rVV10": [-0.4, 1.07, 2.7, 4.5, 5.7], "optB88-vdW": [-0.27, 1.18, 1.6, 3.6, 4.9], "RPBE": [-0.11, 1.27, 0.6, 2.7, 4.2], "bonds_at_the_saddle": "C–H 1.56 Å", "log10_prefactor": 13.9}, {"step": "2 H* → H2*", "times": "7", "values": "as above"}, {"step": "H2* → H2(g)", "times": "7", "values": "as above"}]}, "by_thermodynamics": {"about": "Each reactant's most favourable overall reaction by itself or with the film, whatever its rate, among the calculated solids and this network's gases, by rev-vdW-DF2's free energy at 300 °C.", "Ni(iPr-dad)2": {"reaction": "23/2 NiAl(s) + Ni(iPr-dad)2(g) → 5/2 Ni5Al3(s) + 4 AlN(s) + 8 C(s) + 8 CH4(g)", "electronic energy, and free energy at 200, 300 and 400 °C with each gas at 1 bar, in eV": {"rev-vdW-DF2": [-13.18, -17.74, -18.55, -19.34], "r²SCAN+rVV10": [-13.68, -18.25, -19.06, -19.84], "optB88-vdW": [-14.22, -18.79, -19.6, -20.38], "RPBE": [-11.98, -16.54, -17.35, -18.14]}, "agreement": "The functionals agree on the sign at 300 °C, where they differ by up to 2.25 eV, or 12% of its mean size."}, "AlH3(N(CH3)3)": {"reaction": "AlH3(N(CH3)3)(g) → AlN(s) + 3 CH4(g)", "electronic energy, and free energy at 200, 300 and 400 °C with each gas at 1 bar, in eV": {"rev-vdW-DF2": [-4.87, -5.97, -6.21, -6.44], "r²SCAN+rVV10": [-5.29, -6.39, -6.63, -6.86], "optB88-vdW": [-4.94, -6.04, -6.27, -6.5], "RPBE": [-4.98, -6.09, -6.32, -6.55]}, "agreement": "The functionals agree on the sign at 300 °C, where they differ by up to 0.42 eV, or 7% of its mean size."}}, "decomposition_in_the_gas": {"method": "Single points in Gaussian bases in our DFT code, on PBE0-D3(BJ) structures, for the single steps that a search with the learned potential OrbMol-v2 found likeliest. Saddles have transition-state theory's rates, and bonds that break without one a ceiling, from rejoining at every collision. The rates are for 10 Pa of the vapour in 100 Pa of N2, and are forward ones alone, so less is lost where the products rejoin. Surfaces, chains and routes of several steps aren't counted, and can be far faster. Against 5 measured rates of silanes' and aluminium alkyls' eliminations at high pressure, the rates were off by a mean factor of 18.1 in ωB97M-V, 19.8 in PBE0-D3(BJ) and 86.0 in r²SCAN-D4. As free-energy barriers, in ωB97M-V, 8 differences between them of over 0.2 eV (0.68 on average) were 29% off, and 100% had the right sign. So ωB97M-V missed our pass mark (tenfold, with differences under 50% off and 85% right in sign). No transition metal's rate was checked, nor the slowing at low pressure. These rates aren't in the simulation.", "Ni(iPr-dad)2": {"fastest_at_400_°C": "Ni(iPr-dad)2 → Ni(iPr-dad) + iPr-dad", "doubts": ["Some of these results are doubtful; see the notes after them."], "log10 of a ceiling on the calculated channels' forward rate per second at 200, 300 and 400 °C": {"ωB97M-V": [-4.8, -0.2, 3.0], "PBE0-D3(BJ)": [-4.6, -0.4, 2.6], "r²SCAN-D4": [-3.1, 0.8, 3.5], "ωB97M(2)": [-3.0, 1.3, 4.3]}, "notes_on_the_results": {"doubts": ["The fastest channel, Ni(iPr-dad)2 → Ni(iPr-dad) + iPr-dad, needs a change of spin, so its real rate may be lower by many powers of ten."]}}, "AlH3(N(CH3)3)": {"fastest_at_400_°C": "AlH3(N(CH3)3) → AlH3 + N(CH3)3", "log10 of a ceiling on the calculated channels' forward rate per second at 200, 300 and 400 °C": {"ωB97M-V": [2.3, 4.2, 5.3], "PBE0-D3(BJ)": [2.3, 4.2, 5.3], "r²SCAN-D4": [2.0, 4.1, 5.2], "ωB97M(2)": [2.2, 4.2, 5.3], "CCSD(T)": [2.1, 4.1, 5.3]}}}}, "simulated_growth": {"about": "Simulated every 25 °C. Growth is the metal's atoms a nm² in the last cycle, and counts from 0.15. It's unlimited, as in chemical vapour deposition, if it's over 30 or if a dose of the precursor by itself still deposits over a quarter as much after 200 to 1,900 s of it, on the shared steps, which lack any traps or routes that this cycle's add. That deposit may then still be changing, by tenfold or more. What one reactant deposits otherwise is named at about that share, and etching is a net loss of the metal. Such rates assume an endless supply of gas. Self-limited growth needn't be saturated, since the cycle may clear the residues that stop a reactant by itself. A window is where growth is self-limited, the metal's share of the deposit is within 9 at.% of the film's, the precursor doesn't go on depositing with its residues, and no foreign solid is named. One is named only if it's favoured at the end of every dose (in unlimited growth, of the precursor's), among the elements and the incomplete set of compounds, nearly all binary, that were calculated. The face also has to hold over one atom a nm² of each of its foreign elements, even if only in whole ligands, so a solid may be favoured within a window too. Of several, the one that gains most for each of its atoms is named, though another may be more stable. All four functionals put every checked deposition from a halide, a carbonyl or RuO4 too far uphill, by about half of its enthalpy's mean size, so a lack of growth, or etching, may be false even where they agree.", "doubt": "The precursor's carbon has no sink in the model's main runs, so any that stays shuts the face, and limits the growth by assumption. A lack of deposition by the precursor alone, or a window's upper end, is therefore no sign that it's stable. In the other limit, if its carbon can also become graphite with no barrier, which may be too easy, the precursor alone still stops up to 650 °C in rev-vdW-DF2. Other residues, or fragments that don't reach bare C, can still shut the face, so that is no sign of stability either.", "rev-vdW-DF2": {"outcomes": {"50 °C": "the cycles deposit an excess of the co-reactant's metal; the co-reactant by itself, from the clean face, goes on depositing its own metal", "75 to 125 °C": "the cycles deposit an excess of the co-reactant's metal, with solid AlN favoured; the co-reactant by itself, from the clean face, goes on depositing its own metal", "150 to 175 °C": "the cycles deposit an excess of the co-reactant's metal, with solid C favoured; the co-reactant by itself, from the clean face, goes on depositing its own metal", "200 °C": "the cycles deposit an excess of the co-reactant's metal, with solid AlN favoured; the co-reactant by itself, from the clean face, goes on depositing its own metal", "225 to 300 °C": "the cycles deposit an excess of the co-reactant's metal, with solid AlN favoured", "325 to 450 °C": "the cycles deposit an excess of the co-reactant's metal, with solid AlN favoured; the co-reactant by itself, from the clean face, goes on depositing its own metal", "475 to 650 °C": "the cycles deposit an excess of the co-reactant's metal, off the film's composition, with solid AlN favoured; the co-reactant by itself, from the clean face, goes on depositing its own metal"}, "°C": [100, 150, 200, 250, 300, 350, 400], "Ni in a cycle": [0, 0.006, 0.0092, 0, 0, 0, 0.028], "Al in a cycle": [640, 20000, 320000, 2800000, 9200000, 11000000, 11000000], "Ni from the precursor alone, with no sink for its carbon": [0, 0, 0, 0, 0, 0, 0], "Ni from the precursor alone, if its residues can form solids, and its carbon graphite, with no barrier": [0, 0, 0, 0, 0, 0, 0], "atoms from AlH3(N(CH3)3) alone, in one dose after a long exposure of the clean face": [640, 20000, 70000, 0, 0.009, 60000, 310000], "C left in broken ligands by its first dose": [15, 12, 12, 12, 12, 12, 12]}, "r²SCAN+rVV10": {"outcomes": {"50 °C": "no growth of NiAl", "75 °C": "no growth of NiAl, with solid AlN favoured", "100 to 150 °C": "the cycles deposit an excess of the co-reactant's metal, with solid AlN favoured; the co-reactant by itself, from the clean face, goes on depositing its own metal", "175 to 200 °C": "the cycles deposit an excess of the co-reactant's metal, with solid C favoured; the co-reactant by itself, from the clean face, goes on depositing its own metal", "225 to 250 °C": "the cycles deposit an excess of the co-reactant's metal, with solid AlN favoured; the co-reactant by itself, from the clean face, goes on depositing its own metal", "275 to 300 °C": "the cycles deposit an excess of the co-reactant's metal, with solid AlN favoured", "325 to 475 °C": "the cycles deposit an excess of the co-reactant's metal, with solid AlN favoured; the co-reactant by itself, from the clean face, goes on depositing its own metal", "500 to 650 °C": "the cycles deposit an excess of the co-reactant's metal, off the film's composition, with solid AlN favoured; the co-reactant by itself, from the clean face, goes on depositing its own metal"}, "°C": [100, 150, 200, 250, 300, 350, 400], "Ni in a cycle": [0.0066, 0.0097, 0.013, 0, 0, 0.0071, 0.012], "Al in a cycle": [1.4, 47, 1400, 23000, 230000, 1600000, 8300000], "Ni from the precursor alone, with no sink for its carbon": [0, 0, 0, 0, 0, 0, 0], "Ni from the precursor alone, if its residues can form solids, and its carbon graphite, with no barrier": [0, 0, 0, 0, 0, 0, 0], "atoms from AlH3(N(CH3)3) alone, in one dose after a long exposure of the clean face": [0.88, 48, 1300, 6300, 0.0051, 3000, 20000], "still_changing_in_the_last_cycle": "75 °C", "C left in broken ligands by its first dose": [15, 13, 12, 12, 12, 12, 12], "at_75_°C_where_the_cycles_give_no_growth": {"left_on_each_nm2": {"H*": 6.8, "Al*": 5.6, "AlH3(N(CH3)3)*": 3.7, "CH3CH(CH3)NCH*": 3.5}, "most_limiting_step": "Ni(iPr-dad)2* → Ni(iPr-dad)* + iPr-dad*, in the dose and purge of Ni(iPr-dad)2. Its barrier on the bare face is 0.21 eV. Made ten times faster both ways, it raises the growth a few cycles later from 0.0043 to 0.023, the most of 15 tried that pile up no residue. Over the last 20 of 200 more cycles the mean growth is 0.023 with that haste, and 0.0043 without."}}, "optB88-vdW": {"outcomes": {"50 to 200 °C": "the cycles deposit an excess of the co-reactant's metal, with solid AlN favoured; the co-reactant by itself, from the clean face, goes on depositing its own metal", "225 to 275 °C": "the cycles deposit an excess of the co-reactant's metal, with solid AlN favoured", "300 to 450 °C": "the cycles deposit an excess of the co-reactant's metal, with solid AlN favoured; the co-reactant by itself, from the clean face, goes on depositing its own metal", "475 to 650 °C": "the cycles deposit an excess of the co-reactant's metal, off the film's composition, with solid AlN favoured; the co-reactant by itself, from the clean face, goes on depositing its own metal"}, "°C": [100, 150, 200, 250, 300, 350, 400], "Ni in a cycle": [0, 0.0057, 0.0073, 0, 0, 0, 0.037], "Al in a cycle": [1200, 30000, 280000, 800000, 2400000, 6900000, 11000000], "Ni from the precursor alone, with no sink for its carbon": [0, 0, 0, 0, 0, 0, 0], "Ni from the precursor alone, if its residues can form solids, and its carbon graphite, with no barrier": [0, 0, 0, 0, 0, 0, 0], "atoms from AlH3(N(CH3)3) alone, in one dose after a long exposure of the clean face": [1200, 29000, 230000, 0, 15000, 30000, 150000], "still_changing_in_the_last_cycle": "225 °C", "C left in broken ligands by its first dose": [14, 12, 12, 12, 12, 12, 12]}, "RPBE": {"outcomes": {"50 to 650 °C": "the cycles deposit an excess of the co-reactant's metal; the co-reactant by itself, from the clean face, goes on depositing its own metal"}, "°C": [100, 150, 200, 250, 300, 350, 400], "Ni in a cycle": [0, 0, 0, 0, 0, 0, 0], "Al in a cycle": [830, 8100, 70000, 370000, 1000000, 2200000, 3700000], "Ni from the precursor alone, with no sink for its carbon": [0, 0, 0, 0, 0, 0, 0], "Ni from the precursor alone, if its residues can form solids, and its carbon graphite, with no barrier": [0, 0, 0, 0, 0, 0, 0], "atoms from AlH3(N(CH3)3) alone, in one dose after a long exposure of the clean face": [830, 8100, 70000, 370000, 1000000, 2200000, 3700000], "C left in broken ligands by its first dose": [0, 0, 0, 0, 0, 0, 0]}, "rev-vdW-DF2, if every adsorbate crowds every other": {"50 to 100 °C": "the cycles deposit an excess of the co-reactant's metal; the co-reactant by itself, from the clean face, goes on depositing its own metal", "125 °C": "the cycles deposit an excess of the co-reactant's metal, off the film's composition, with solid AlN favoured; the co-reactant by itself, from the clean face, goes on depositing its own metal", "150 to 425 °C": "the cycles deposit an excess of the co-reactant's metal, with solid AlN favoured; the co-reactant by itself, from the clean face, goes on depositing its own metal", "450 °C": "the cycles deposit an excess of the co-reactant's metal, off the film's composition, with solid AlN favoured; the co-reactant by itself, from the clean face, goes on depositing its own metal", "475 to 650 °C": "the cycles deposit an excess of the co-reactant's metal, off the film's composition; the co-reactant by itself, from the clean face, goes on depositing its own metal"}}, "one_simulated_cycle": {"about": "Cycle 100 of rev-vdW-DF2's simulation at 400 °C, on each nm². Only the largest amounts are given.", "doses": [{"dose": "Ni(iPr-dad)2", "gases_given_off_less_taken_up": {"H2(g)": 0.27, "Ni(iPr-dad)2(g)": -0.028, "C2H2(g)": 0.016}, "left_after_its_purge": {"Al*": 10, "CH2C(CH2)N*": 1.9, "CHCN*": 1.9, "N*": 0.19, "AlH*": 0.16, "C*": 0.13}, "change_in_solids": {"NiAl3(s)": 0.025, "Al(s)": 0.025}}, {"dose": "AlH3(N(CH3)3)", "gases_given_off_less_taken_up": {"H2(g)": 16000000, "AlH3(N(CH3)3)(g)": -11000000, "N(CH3)3(g)": 11000000, "AlH3(g)": 0.5, "CH4(g)": 0.23, "CH2CNH(g)": 0.07, "NH3(g)": 0.053}, "left_after_its_purge": {"Al*": 11, "CH2C(CH2)N*": 1.9, "CHCN*": 1.9, "AlH*": 0.2, "N*": 0.19}, "change_in_solids": {"Al(s)": 11000000}}]}, "simulated_window_up_to_400_°C": {"rev-vdW-DF2": "none", "r²SCAN+rVV10": "none", "optB88-vdW": "none", "RPBE": "none", "agreement": "No functional has one.", "rev-vdW-DF2, if every adsorbate crowds every other": "none"}}